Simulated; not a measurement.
{"formula": "BiSBr", "space_group": "Pnma", "property": "relaxed structure and formation energy", "method": {"name": "r²SCAN+rVV10", "program": "dft", "known_error": "On crystals of molecules or chains in our tests, it missed measured formation enthalpies by 0.07 eV per atom and volumes by 3% on average. Its competing phases and elements may have used any of our builds. Put on one zero, their energies agreed within 0.13 meV per atom in nine of ten, but about one magnetic run in fifty ended in another state."}, "notes": ["A learned potential took the relaxation's first steps, and DFT finished it. No distortion of lower symmetry was looked for, except any that an order of spins or orbitals brings, so the crystal may be unstable against one.", "The values with spin–orbit coupling rest on a further run, with no atom moved. All the others leave it out. In our tests on four compounds of Pb, formation energies lay 0.12 eV per atom below measured enthalpies on average without the coupling, and 0.03 below with it.", "The hull is built from a list of measured and predicted phases of these elements, in the same method. Most of those were relaxed by a learned potential and then loosely by DFT, which in a few left the potential's cell as it was.", "Without spin–orbit coupling, which lowers free atoms of Tl, Pb, Bi and Po, the cohesive energy is too high.", "The relaxed crystal is itself among the listed phases, one from the Materials Project.", "Without spin–orbit coupling, the gap in r²SCAN+rVV10 of a compound of Pb, Bi or Po can be far wider than the real one, as it is in PbTe and Bi₂Te₃.", "With spin–orbit coupling a gap in r²SCAN+rVV10 is usually too narrow, so it needn't be nearer the real one than the gap without."], "structure": {"cell": {"a": 8.23, "b": 4.06, "c": 9.821}, "sites": [["Bi", "4c", 0.1366, 0.25, 0.132], ["S", "4c", 0.3344, 0.25, 0.4483], ["Br", "4c", 0.0106, 0.25, 0.6742]], "relaxed_in": "r²SCAN+rVV10", "before_relaxation": {"source": "a calculated one from the Materials Project", "space_group": "Pnma", "cell": {"a": 8.39, "b": 4.085, "c": 10.011}, "sites": [["Bi", "4c", 0.128, 0.25, 0.1326], ["S", "4c", 0.3347, 0.25, 0.4524], ["Br", "4c", 0.0126, 0.25, 0.6789]]}}, "values": {"formation_energy_eV_per_atom": -0.655, "energy_above_hull_meV_per_atom": 0, "cohesive_energy_eV_per_atom": 3.02, "band_gap_eV": 2.27, "gap_is_direct": false, "least_direct_gap_eV": 2.34, "density_g_per_cm3": 6.5, "volume_Å3_per_atom": 27.35, "magnetic_order": "none", "formation_energy_with_spin_orbit_eV_per_atom": -0.551, "band_gap_with_spin_orbit_eV": 1.67, "least_direct_gap_with_spin_orbit_eV": 1.71, "dimensions_of_bonding": 1, "is_polar": false, "nearest_neighbours_Å": {"Bi–S": 2.61, "Bi–Br": 3.03}, "neighbours": {"Bi": "3 S (1 at 2.61 and 2 at 2.73 Å) and 4 Br (2 at 3.03 and 2 at 3.57 Å) [1 more S at 3.51 Å]", "S": "3 Bi (1 at 2.61 and 2 at 2.73 Å)", "Br": "4 Bi (2 at 3.03 and 2 at 3.57 Å, the nearest two 84° apart)"}, "shortest_distances_of_other_pairs_Å": {"Bi–Bi": 3.99}, "lowest_mixture_of_other_formulas": [{"formula": "Bi2S3", "space_group": "Pnma", "share_of_atoms": 0.556, "formation_energy_eV_per_atom": -0.454, "structure_is_from": "the Materials Project"}, {"formula": "BiBr3", "space_group": "C2/m", "share_of_atoms": 0.444, "formation_energy_eV_per_atom": -0.814, "structure_is_from": "the Materials Project"}], "energy_above_that_mixture_meV_per_atom": -41}, "measured": ["Measured: band gap 1.95 eV (experimental value quoted from Springer Materials).", "Measured: band gap 1.88 eV (SbSI type).", "Measured: density 6.83 g/cm³ (298 K, X-ray).", "Measured: formation enthalpy -168.2 kJ/mol (powder, 298 K, decomposition pressure measurements).", "Measured: formation enthalpy -168 kJ/mol (give or take 0.02, at 298 K, from decomposition pressures).", "Measured: optical gap 1.96 eV (optical absorption).", "Measured on BiSBr (Pnma): smallest direct gap 2.25 eV (nanostructure, optical absorption).", "Measured on BiSBr (Pnma): smallest direct gap 1.97 eV (nanostructure, diffuse reflectance).", "Measured on BiSBr (Pnma): smallest direct gap 2.03 eV (film, photothermal deflection spectroscopy).", "Measured: volume 26.00 Å³/atom (diffraction)."], "notes_on_the_results": {"notes": ["Through its 3 S and 4 Br, Bi shares faces with 2 Bi, edges with 4 Bi, and corners with 4 Bi.", "The strongest bonds, judged by their lengths, form chains, and the shortest contact between those is S–Br at 3.47 Å.", "The formation energy is relative to rhombohedral Bi, orthorhombic S₈ and solid Br₂.", "Another structure of this formula, one from OQMD in space group Pnma too but with its atoms arranged differently, lies 16 meV per atom above the crystal.", "No moments survive from a start with parallel spins.", "The band gap is indirect, from a point near k = (0, 0.19, 0) to a point near k = (0.22, 0, 0.36). The least direct gap lies at a point near k = (0.25, 0, 0.33). Here k is in the reciprocal axes of the conventional cell."]}, "run_times": {"relaxation_and_ground_state": ["r²SCAN+rVV10 single point, 2 runs (12 atoms): 8 s (20 k-points) and 14 s (36 k-points, spin-polarised) on 4 vCPUs (AMD EPYC).", "r²SCAN+rVV10 relaxation, 2 runs (12 atoms): 7 s (126 k-points, 2 steps) and 12 s (36 k-points, 10 steps) on 16 vCPUs (AMD EPYC).", "r²SCAN+rVV10 single point with band energies, 2 runs (12 atoms, 36 k-points): 7 s (bands at 34 k-points) and 8 s (bands at 69 k-points) on 16 vCPUs (AMD EPYC).", "r²SCAN+rVV10 single point with band energies (12 atoms, 36 k-points, bands at 14 k-points): 10 s on 4 vCPUs (AMD EPYC).", "r²SCAN+rVV10+SOC single point with band energies, 2 runs (12 atoms, 20 k-points): 8 s (bands at 14 k-points) and 11 s (with a search for the band edges over many further k-points) on 16 vCPUs (AMD EPYC).", "Together these used 16 vCPU-minutes."]}}